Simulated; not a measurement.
{"formula": "Mg2SiO4", "space_group": "Imma", "property": "orbital make-up of the electronic states", "method": {"name": "r²SCAN, with Löwdin's projections of the states", "program": "our DFT code", "known_error": "In our tests on 61 crystals, our DFT code and VASP agreed within 0.05 eV on a centre and 1 point on a share nine times in ten, but another choice of orbitals often changes a share by 10 to 60% of itself, and typically moves a centre by 0.1 eV, or by 0.3 for an early metal's d and 0.7 for a metal's p."}, "notes": ["Our DFT code projects the states on free atoms' orbitals, made orthogonal by Löwdin's method, and our own script averages over energy, so counts and shares are approximate.", "A shell's centre is the mean energy of the middle 80% of its filled states, over all its element's atoms, and its marks are the means around their 10% and 90% points. Its count includes its share of the bonds, so a formally empty shell has one too.", "What a shell has below the lowest energy that is counted, as in the 2s bands of N, O and F, is left out, so its count can be short.", "Energies are from the valence-band top, and states are counted down to −12 eV. A shell may have gaps between its marks, so its centre is a mean and needn't be a level. Weight in a distant band can pull a mark far out, and the centre too.", "The shares of the highest filled and the lowest empty state are means over any states that are degenerate with them. Those within 0.3 eV can differ, since a flatter band nearby can outweigh that state.", "The remaining notes are on the crystal's structure and ground state.", "The measured crystal that matches it was made under high pressure, and may be only metastable at normal pressure.", "A real form can lie above another if it is made at high pressure or temperature. DFT can also misrank two forms, as r²SCAN puts rutile above anatase, and hcp Co above bcc.", "The gap in r²SCAN is typically 20 to 30% too narrow, by our tests."], "caution": "Some of these results are doubtful; see the notes after them.", "values": {"filled_shells": {"Si 3p": {"electrons_per_atom": 0.9, "centre_eV": -4.55, "lower_mark_eV": -6.1, "upper_mark_eV": -2.4}, "O 2p": {"electrons_per_atom": 5.3, "centre_eV": -2.59, "lower_mark_eV": -5.6, "upper_mark_eV": -0.7}}, "shares_within_0.3_eV_of_the_valence_band_top_percent": {"O 2p": 97, "the rest": 3}, "shares_within_0.3_eV_of_the_conduction_band_bottom_percent": {"O 2p": 3, "Si 3p": 1, "the rest": 96}, "shares_of_the_highest_filled_state_percent": {"O 2p": 98, "the rest": 2}, "shares_of_the_lowest_empty_state_percent": {"O 2p": 1, "Si 3p": 1, "the rest": 98}}, "structure": {"cell": {"a": 5.701, "b": 11.438, "c": 8.249}, "sites": [["Mg", "4a", 0, 0, 0], ["Mg", "4e", 0, 0.25, 0.029], ["Mg", "8g", 0.25, 0.6276, 0.25], ["Si", "8h", 0, 0.1198, 0.3831], ["O", "4e", 0, 0.25, 0.2829], ["O", "4e", 0, 0.25, 0.7826], ["O", "8h", 0, 0.0098, 0.2553], ["O", "16j", 0.239, 0.1227, 0.4926]], "relaxed_in": "r²SCAN", "starting_structure": "a measured one from the Crystallography Open Database"}, "ground_state": {"method": "r²SCAN", "program": "our DFT code", "energy_above_hull_meV_per_atom": 38, "magnetic_order": "none"}, "notes_on_the_results": {"notes": ["The rest of the states lies in shells that aren't named, such as most elements' outer s, or in no orbital, as between the atoms. At the conduction-band bottom it is so large that the named shells are a poor description. Most metals' empty p shells aren't projected on, so their neighbours' counts and shares take in part of that weight.", "The remaining notes are on the crystal's structure and ground state.", "The crystal lies 38 meV per atom above another structure of this formula, a measured one (COD 9014297) in space group Pnma."]}, "run_times": {"this_property": ["Our DFT code, r²SCAN single point with density of states (28 atoms, 6×6×6 k-mesh, 12×12×12 k-mesh for the density of states): 41 s on 16 vCPUs (AMD EPYC)."]}}